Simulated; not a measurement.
{"conductor": "NiAl (CsCl type)", "grain_boundary": "asymmetric 48.2° boundary (5 -7 1)/(-1 -1 1) (Σ15)", "series": ["Asymmetric high-angle grain boundaries in NiAl (CsCl type)", "The asymmetric 48.2° boundary (5 -7 1)/(-1 -1 1) (Σ15) in cubic conductors"], "method_of_the_energies": "Plane-wave PAW DFT in our DFT code, at 0 K, without vibrations or spin–orbit coupling. The periodic cell has 180 atoms, and two boundaries about 15 Å apart, which an inversion makes alike. r²SCAN relaxed its atoms (to 0.015 eV/Å, on a coarser mesh, and without the program's test for saddles) and its third vector. The energies are single points on a mesh of 28 k-points in the whole zone, in a single layer along the normal, with a Gaussian smearing of 0.15 eV extrapolated to none, and with the search for lower electronic states on. Those in PBEsol and RPBE are on r²SCAN's structures, scaled evenly to each method's own bulk volume. The plane waves fade out smoothly around 480 eV in r²SCAN, 450 eV in PBEsol and 450 eV in RPBE. The boundary's energy is the excess over the perfect crystal, on the same k-points in the plane, so that much of their error cancels.", "method_of_the_resistance": "Landauer transmission at zero bias between two semi-infinite perfect crystals, from plane-wave PAW DFT in our DFT code, in r²SCAN, PBEsol and LAK (the meta-GGA of Lebeda, Aschebrock and Kümmel), all on one structure. The junction's potential comes from a slab of 274 atoms, with about 15 Å or more of each crystal, k-points that span 38 Å or more, a Gaussian smearing of 0.1 eV and no search for lower electronic states. Each crystal's potential comes from a bulk run of its own. The plane waves fade out smoothly around 480 eV in r²SCAN, 360 eV in PBEsol and 570 eV in LAK. The conductance per area, G, is averaged over the electrons' energies at 300 K, with the atoms at rest, and is summed over 72 inequivalent k-points in r²SCAN, on a fixed mesh of 14×10. With G₁ and G₂ the perfect crystals' ballistic conductances, the specific resistance is 1/G − (1/G₁ + 1/G₂)/2, a formula that takes the arriving electrons' directions to be randomised. 1 fΩ m² is 10⁻¹⁵ Ω m². The junction is one boundary of the periodic cell, cut midway to the next on each side, and not relaxed again. The program's second, refined self-consistent run was left out.", "structure_found_by": "Learned potentials only proposed the structures. 4 independent searches, and one more from their best, made 22,557 trials on the learned NEP89 and PET-MAD-XS, many with annealing, that varied the grains' slide and the boundary's number of atoms, and exchanged unlike atoms, at the crystal's own composition. The learned PET-MAD ranked the best, and another learned potential annealed the lowest again. r²SCAN relaxed 14 candidates, and this is the lowest that ended soundly, as the relaxation's mesh ranked them. No larger repeat was tried, and the search kept the boundary to a layer about 10 Å thick.", "tests": "These tests began from our usual meshes, which have a single layer of k-points along the normal. We tested one randomly drawn high-angle boundary in each of nine conductors, in r²SCAN. Grains about 1.7 times as thick changed the energy by at most 3%. Outside MoSi2, they changed the resistance by 4% in Cu and by under 2% in the rest. In six, 18 Å of each crystal in place of 11, and a finer sum over k-points, each changed the resistance by under 1%. MoSi2's changed by 7% with a longer slab and by 2% with a finer sum. Searches twice as long, from other seeds, changed the energy by at most 1.9% for eight boundaries in elemental metals and eight in compounds, but two of their resistances by 5 and 9%. For one boundary each in CoAl, RhAl, IrAl, NiSi and NiSi2, 22 Å of each crystal in place of 15 changed the resistance by at most 0.4%, though a crystal's potential had strayed by up to 0.5 eV. On 15 ordered grain boundaries in 11 conductors, 25 Å of each crystal in the slab changed the resistance by at most 0.5%. As a second code, SIESTA with TBtrans repeated 21 of our smaller general boundaries and faults in PBEsol, on the same structures and by the same formula. Of those, 9 had guests, and all were drawn at random. Our DFT code's whole resistance differed from SIESTA's by a median 0.9%, and by at most 19%.", "lab_check": "We found no usable measurement of the resistance of a boundary or fault in such a compound. On elemental metals' clean boundaries this method missed its lab check, as in earlier studies, since real polycrystals resisted up to several times as much. These energies haven't been compared with measurements.", "geometry": {"chosen": "At random, from the boundaries with unlike planes on the two sides that fit a small periodic cell, are turned by over 15° and lie over 10° from a symmetric one, leaving out those near Σ3 to Σ11. It stands for a general boundary, but isn't a draw from a real film's.", "lower grain": {"plane": "(5 -7 1)", "along_x": "[-1 -1 -2]"}, "upper grain": {"plane": "(-1 -1 1)", "along_x": "[-1 -1 -2]"}, "disorientation_deg": 48.2, "that_smallest_equivalent_rotation's_axis_from_the_boundary's_normal_deg": 39, "sigma": 15, "largest_strain_of_either_grain_in_the_plane_percent": 0.0, "r²SCAN_lattice_constants_A": [2.864, 2.864, 2.864]}, "doubts": ["Some of these results are doubtful; see the notes after them."], "energy_J_m2": {"r²SCAN": 1.3, "PBEsol": 1.21, "RPBE": 1.07}, "resistance": {"r²SCAN": {"specific_resistance_fOhm_m2": 0.851, "conductance_per_fOhm_m2": 0.5558, "perfect_crystal's_ballistic_conductance_per_fOhm_m2": {"lower grain": 1.03, "upper grain": 1.08}, "percent_of_channels_reflected": {"lower grain": 46.0, "upper grain": 48.6}, "percent_that_must_reflect_for_want_of_a_channel_at_the_same_wavevector_of_this_cell": {"lower grain": 6.0, "upper grain": 11.0}, "change_in_the_resistance_on_every_other_k_point_percent": 1.7}, "PBEsol": {"specific_resistance_fOhm_m2": 0.812, "conductance_per_fOhm_m2": 0.5693, "perfect_crystal's_ballistic_conductance_per_fOhm_m2": {"lower grain": 1.03, "upper grain": 1.09}, "percent_of_channels_reflected": {"lower grain": 44.9, "upper grain": 47.5}, "percent_that_must_reflect_for_want_of_a_channel_at_the_same_wavevector_of_this_cell": {"lower grain": 6.0, "upper grain": 11.0}, "change_in_the_resistance_on_every_other_k_point_percent": 1.2}, "LAK": {"specific_resistance_fOhm_m2": 0.909, "conductance_per_fOhm_m2": 0.5381, "perfect_crystal's_ballistic_conductance_per_fOhm_m2": {"lower grain": 1.03, "upper grain": 1.08}, "percent_of_channels_reflected": {"lower grain": 47.6, "upper grain": 50.1}, "percent_that_must_reflect_for_want_of_a_channel_at_the_same_wavevector_of_this_cell": {"lower grain": 6.0, "upper grain": 11.0}, "change_in_the_resistance_on_every_other_k_point_percent": 1.9}}, "its_range_across_methods_as_percent_of_their_mean": 11.3, "resistivity_that_one_such_boundary_across_a_line_every_10_nm_would_add_uOhm_cm": {"r²SCAN": 8.51, "PBEsol": 8.12, "LAK": 9.09}, "resistance_over_that_of_a_wall_that_scatters_every_electron_at_random": {"r²SCAN": 0.9, "PBEsol": 0.86, "LAK": 0.96}, "copper_by_the_same_methods": {"of": "the same boundary", "specific_resistance_fOhm_m2": {"r²SCAN": 0.229, "PBEsol": 0.229, "LAK": 0.236}, "this_one's_over_that": {"r²SCAN": 3.7, "PBEsol": 3.5, "LAK": 3.9}}, "another_form_of_this_boundary": {"about": "In r²SCAN, the next form, as the relaxation's mesh ranked them.", "energy_J_m2": 1.3, "specific_resistance_fOhm_m2": 0.823}, "the_boundary": {"about": "In r²SCAN, against the perfect crystal with as many atoms. An atom is disturbed if its dozen or so nearest neighbours lie, as a root mean square, over 0.25 Å from their places on either side, where one of the wrong element counts as missing.", "repeat's_area_A2": 71.0, "excess_volume_A3_per_A2": 0.32, "disturbed_atoms_per_nm2": 45.1, "thickness_of_their_layer_A": 6.1, "change_in_pairs_within_2.67_A_per_nm2": {"Al–Al": 4.2, "Al–Ni": -32.4, "Ni–Ni": 16.9}, "shortest_distances_A": {"Al–Al": {"here": 2.54, "in_the_bulk": 2.86}, "Al–Ni": {"here": 2.28, "in_the_bulk": 2.48}, "Ni–Ni": {"here": 2.28, "in_the_bulk": 2.86}}, "roomiest_hole's_distance_to_its_atoms_A": {"here": 2.11, "in_the_bulk": 1.6}}, "structure": {"repeat_in_the_plane_A": [[7.0148, 0.0, 0.0], [3.5074, 10.1249, 0.0]], "lower_crystal": {"fills_the_heights_below_A": -0.083, "vectors_A": [[-7.0148, 0.0, 0.0], [3.5074, -10.1249, 0.0], [-2.3383, -1.62, 0.3307]], "atoms_A": [["Ni", 4.092, 4.252, 0.165], ["Al", 1.754, 5.062, 0.0]]}, "atoms_between_A": [["Al", 1.754, 5.062, 0.0], ["Ni", 4.114, 4.245, 0.135], ["Al", 6.474, 3.444, 0.258], ["Ni", 1.804, 2.613, 0.426], ["Al", 4.125, 1.811, 0.58], ["Ni", 6.467, 0.991, 0.792], ["Al", 1.753, 0.189, 0.994], ["Ni", 7.592, 9.504, 1.181], ["Al", 9.915, 8.707, 1.373], ["Ni", 5.217, 7.877, 1.588], ["Al", 7.56, 7.097, 1.743], ["Ni", 2.886, 6.299, 1.888], ["Al", 5.227, 5.468, 2.028], ["Ni", 7.637, 4.677, 2.12], ["Al", 2.956, 3.881, 2.286], ["Ni", 5.312, 2.988, 2.327], ["Al", 7.641, 2.24, 2.575], ["Ni", 2.96, 1.423, 2.718], ["Al", 5.263, 0.594, 2.942], ["Ni", 4.059, 9.931, 3.186], ["Al", 6.419, 9.115, 3.328], ["Ni", 8.748, 8.355, 3.589], ["Al", 4.025, 7.506, 3.753], ["Ni", 6.318, 6.691, 3.941], ["Al", 8.738, 5.947, 4.052], ["Al", 6.416, 4.227, 4.123], ["Ni", 4.056, 5.15, 4.351], ["Ni", 1.783, 3.539, 4.403], ["Al", 4.15, 2.665, 4.418], ["Ni", 6.418, 1.816, 4.69], ["Al", 1.768, 1.07, 4.817], ["Ni", 4.098, 0.204, 5.138], ["Ni", 5.266, 8.744, 5.408], ["Al", 10.038, 9.632, 5.49], ["Al", 7.519, 7.856, 5.743], ["Ni", 7.335, 5.318, 5.975], ["Ni", 2.912, 7.245, 5.989], ["Ni", 5.39, 3.764, 6.175], ["Ni", 2.99, 2.465, 6.399], ["Al", 2.601, 4.846, 6.465], ["Al", 5.198, 6.384, 6.498], ["Al", 7.635, 2.854, 6.518], ["Al", 5.155, 1.528, 6.95], ["Al", 2.619, 0.183, 7.14], ["Ni", 8.617, 9.216, 7.348], ["Ni", 4.387, 8.556, 7.768], ["Ni", 8.065, 6.625, 7.843], ["Ni", 4.259, 4.403, 8.048], ["Al", 6.709, 4.588, 8.353], ["Al", 3.262, 6.541, 8.535], ["Al", 6.784, 0.348, 8.638], ["Al", 6.711, 8.368, 8.679], ["Al", 3.108, 2.395, 8.693], ["Ni", 5.599, 2.467, 9.288], ["Ni", 5.512, 6.415, 9.356], ["Ni", 2.006, 4.496, 9.36], ["Ni", 2.033, 0.296, 9.521], ["Ni", 9.111, 8.41, 9.548], ["Al", 4.412, 0.363, 10.121], ["Al", 0.848, 2.403, 10.183], ["Al", 7.868, 6.45, 10.255], ["Al", 4.398, 8.435, 10.278], ["Al", 4.343, 4.414, 10.329], ["Ni", 6.724, 4.413, 10.897], ["Ni", 3.164, 2.333, 11.065], ["Ni", 6.709, 0.368, 11.066], ["Ni", 3.186, 6.451, 11.095], ["Ni", 6.736, 8.493, 11.118], ["Al", 5.54, 2.404, 11.835], ["Al", 2.002, 4.405, 11.866], ["Al", 5.545, 6.429, 11.87], ["Al", 2.03, 0.349, 11.941], ["Al", 9.063, 8.476, 11.948], ["Ni", 4.402, 0.392, 12.701], ["Ni", 7.863, 6.444, 12.708], ["Ni", 0.85, 2.379, 12.71], ["Ni", 4.332, 4.423, 12.722], ["Ni", 4.384, 8.442, 12.77], ["Al", 6.694, 4.41, 13.48], ["Al", 3.193, 2.388, 13.53], ["Al", 6.717, 0.363, 13.56], ["Al", 3.187, 6.432, 13.563], ["Al", 6.73, 8.47, 13.57], ["Ni", 5.541, 2.395, 14.342], ["Ni", 5.546, 6.43, 14.355], ["Ni", 1.999, 4.401, 14.367], ["Ni", 2.042, 0.361, 14.403], ["Ni", 9.065, 8.47, 14.424], ["Al", 4.354, 4.412, 15.176], ["Al", 0.851, 2.373, 15.197], ["Al", 7.879, 6.434, 15.199], ["Al", 4.385, 0.37, 15.2], ["Al", 4.389, 8.456, 15.222]], "upper_crystal": {"fills_the_heights_above_A": 15.612, "vectors_A": [[0.0, 4.05, 0.0], [-3.5074, -2.025, 0.0], [1.1691, 2.025, 1.6534]], "atoms_A": [["Ni", 3.203, 2.384, 16.026], ["Al", 0.864, 2.384, 15.199]]}}, "notes_on_the_results": {"doubts": ["In PBEsol: a crystal's potential in the slab strays from its bulk's by over 0.15 eV somewhere, so the slab may be too short."]}, "run_times": ["r²SCAN relaxation of the bulk, in our DFT code (2 atoms): 6 s on 16 vCPUs (AMD EPYC).", "search for the boundary's low forms, on the learned potentials NEP89, PET-MAD-XS and PET-MAD, 5 runs: 5,450 to 5,549 s each on 32 vCPUs (AMD EPYC).", "anneals by molecular dynamics, and relaxations with a learned potential, and not DFT, 3 runs (180 to 186 atoms): 477 to 586 s each on one shared H100.", "r²SCAN relaxation of a form of the boundary, in our DFT code, 14 runs (180 to 186 atoms): 10 to 17 s each on one H100.", "r²SCAN single points of the grains' perfect crystals, in our DFT code, 2 runs (2 atoms): 7 to 15 s each on one H100.", "r²SCAN single point of the bicrystal, in our DFT code, 2 runs (180 atoms): 59 to 63 s each on one H100.", "PBEsol relaxation of the bulk, in our DFT code (2 atoms): 6 s on 16 vCPUs (AMD EPYC).", "PBEsol single point of the bicrystal, in our DFT code (180 atoms): 36 s on one H100.", "PBEsol single points of the grains' perfect crystals, in our DFT code (2 atoms): 13 s on one H100.", "RPBE relaxation of the bulk, in our DFT code (2 atoms): 6 s on 16 vCPUs (AMD EPYC).", "RPBE single point of the bicrystal, in our DFT code (180 atoms): 31 s on one H100.", "RPBE single points of the grains' perfect crystals, in our DFT code (2 atoms): 12 s on one H100.", "r²SCAN transmission in our DFT code, 2 runs (274 atoms): 110 to 122 s each on one H100.", "PBEsol transmission in our DFT code (274 atoms): 84 s on one H100.", "LAK transmission in our DFT code (274 atoms): 136 s on one H100."]}